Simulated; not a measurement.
{"formula": "EuNiB3O7", "space_group": "Cmme", "property": "Bader charges", "method": {"name": "r²SCAN+U (U = 2.4 eV on Ni), with Bader's analysis of the density", "program": "our DFT code", "known_error": "In our tests on over 100 crystals, our DFT code's and VASP's mean charges of an element differed by 0.01 e in the median, and by about 0.3 e at most, in perchlorates, where our DFT code's match a calculation with all the electrons."}, "notes": ["Sites are numbered by element in the order of the structure's list, and are given only where an element's atoms differ by 0.05 e or more.", "A Bader charge is not an oxidation state: in a salt it's usually smaller, and in an alloy it also counts how the atoms share the space.", "Our own script averages the atoms' charges, and gives any maximum of the density on a bond between two like atoms of a non-metal or metalloid to those atoms.", "Electrons between the atoms, as in an electride, count as an atom's unless the density has a maximum there.", "The remaining notes are on the crystal's structure and ground state.", "r²SCAN can make the volume of a compound of divalent Eu 5% too small. It also binds trivalent Eu too weakly, by about 0.6 eV for each Eu atom beyond its usual error, in our test against measurement.", "r²SCAN+U can choose the wrong magnetic order, or give one to a crystal that really has none."], "caution": "The crystal's structure or ground state is in some doubt; see the notes after the results.", "structure": {"cell": {"a": 7.953, "b": 11.764, "c": 4.546}, "sites": [["Eu", "4e", 0.25, 0.25, 0], ["Ni", "4c", 0, 0, 0], ["B", "4b", 0.25, 0, 0.5], ["B", "8m", 0, 0.1364, 0.4573], ["O", "4g", 0, 0.25, 0.3228], ["O", "8m", 0, 0.1408, 0.7677], ["O", "16o", 0.1481, 0.0761, 0.3144]], "relaxed_in": "r²SCAN+U (U = 2.4 eV on Ni)", "starting_structure": "a guess, made by putting other elements into another crystal's structure, and relaxing or resizing it with learned potentials"}, "values": {"mean_charges_e": {"Eu": 2.09, "Ni": 1.36, "B": 2.43, "O": -1.53}, "charges_of_unlike_sites_e": {"O1": -1.6, "O2": -1.46, "O3": -1.56}, "mean_basin_volumes_Å3": {"Eu": 15.6, "Ni": 8.5, "B": 1.2, "O": 11.2}}, "ground_state": {"method": "r²SCAN+U", "program": "our DFT code", "energy_above_hull_meV_per_atom": 0, "magnetic_order": "ferromagnetic", "kind_of_order_is_decided_in_this_method": false}, "notes_on_the_results": {"notes": ["The remaining notes are on the crystal's structure and ground state.", "Its Eu has a moment of about 6 μB, which marks it as trivalent, or nearly so. The real trivalent ion has no moment in its ground state, since its orbital moment, which is left out here, cancels its spin. r²SCAN+U also puts its one empty majority-spin 4f level at or just above the Fermi level, which closes any real gap or makes it far too narrow.", "The ground state's Fermi level lies about 0.3 eV below a gap of about 3.2 eV, with 2 holes between them for every 24 atoms. r²SCAN puts europium's filled 4f states too high, which often closes a gap, and then makes its magnetic order unreliable. In that functional the crystal's electrons nearly fill whole bands, so the real one may well be a semiconductor."]}, "run_times": {"this_property": ["Our DFT code, r²SCAN+U single point with Bader charges (48 atoms, 256 k-points, spin-polarised): 7.8 min on 16 vCPUs (Intel Xeon)."]}}